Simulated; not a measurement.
{"material": "SrTiO₃/K₀.₅Na₀.₅NbO₃ on LSAT(001)", "family": "junctions of perovskite oxides", "design": {"substrate": "LSAT", "face": "001", "first": "SrTiO3", "second": "K0.5Na0.5NbO3"}, "junction": "SrTiO₃/K₀.₅Na₀.₅NbO₃ on LSAT(001)", "structure": "perovskite", "substrate": "LSAT", "face": "(001)", "method": {"program": "dft", "version": "0.2.0 for most permittivities and relaxations of superlattices", "settings": "PAW at 520 eV. Each layer is relaxed in r²SCAN as a strained bulk crystal. Its band edges are those of a dielectric-dependent hybrid, which is PBE0 with its share of exact exchange set once to the inverse of the layer's electronic permittivity in r²SCAN. r²SCAN adds the shifts from a finer k-mesh and from spin–orbit coupling. The potentials at the atoms of an r²SCAN superlattice line up the two layers, whose middles are held while the interfaces relax, and the barriers are the mean of its two interfaces'."}, "check_against_measurements": {"summary": "The barrier for holes was compared with five measured junctions (Schafranek et al., 2011; Treske et al., 2015; Baniecki et al., 2017; Kim et al., 2019; Hoffmann et al., 2026), which are too few for a verdict. Two of the five are photoemission values that their authors think 0.3 and 0.4 eV too small, and two more junctions were left out since laboratories disagree. Its mean error was 0.58 eV in a value, more than the measured values' mean size of 0.34 eV, and 0.43 eV in a change between two junctions, which beats predicting no change (0.73 eV) only through one of the five. Two barriers calculated as 1.1 eV were measured as 0.16 and 0.30 eV, and one calculated as −0.54 eV as 0.15 eV. HSE06, which hadn't been chosen beforehand, did better on the same five, with 0.37 eV in a value and 0.16 eV in a change. The barrier for electrons did worse than predicting no change, with a mean error of 1.2 eV on six junctions, whose values were derived from valence offsets and gaps, or from tunnelling fits that their authors call underestimates (Kim et al., 2017 and 2019; Cho et al., 2021). Alloys and the gaps are unchecked.", "properties": {"barrier for holes": {"bar": "missed, with too few cases, an error in a change of 0.43 eV, against a bar of 0.35 and 0.73 for predicting no change, and an error in a value of 0.58 eV, against a bar of 0.17", "least_change_taken_as_resolved": "0.75 eV"}}, "failed": {"barrier for electrons": "an error in a change of 0.83 eV, against a bar of 0.13 and 0.27 for predicting no change"}}, "warnings": "An alloy is one small ordered cell, the interfaces are undoped, and the atoms don't vibrate. Whether a layer could be grown, or would relax its strain, separate or take another structure, is untested. Each bulk layer keeps a centre of inversion, so a ferroelectric is calculated unpolarised. The superlattice's free planes can polarise. In five junctions with a titanate, barring their moves in the plane changed the r²SCAN line-up by up to 0.05 eV. Relaxed in the DFT code's r²SCAN, eleven alloys' lattice constants lay from 0.1% below to 0.8% above the interpolated ones, so an alloy's strains can be out by that much. Two B cations in equal amounts are in rock-salt order, whose gap may be far from a random alloy's. The layers share an AO plane at one interface and a BO₂ plane at the other, and the barriers are the mean of the two. Those planes leave no charge even where the cations' valences differ, so any electron gas is left out.", "definitions": "The barrier for electrons is the second layer's conduction edge less the first's, and that for holes is the first's valence edge less the second's. Of the four methods, the last is the result, and the only one that the check against measurements speaks of. The substrate only sets the lattice in the plane. Strain is positive under tension, against a lattice that in an alloy is interpolated linearly between calculated ones.", "barriers_from_the_first_layer_into_the_second_eV": {"r²SCAN": {"electrons": -0.419, "holes": 0.219}, "HSE06": {"electrons": -0.61, "holes": 0.216}, "dielectric-dependent hybrid": {"electrons": -0.542, "holes": 0.222}, "that hybrid with spin–orbit coupling": {"electrons": -0.571, "holes": 0.229}}, "calculated_alignment": "staggered (type II)", "layers": [{"material": "SrTiO₃", "is_an_ordered_model_of_an_alloy": false, "strains_along_the_cell_vectors_in_the_plane_percent": [-1.1, -1.1], "principal_strains_in_the_plane_percent": [-1.1, -1.1], "strain_along_the_growth_percent": 0.93, "mean_bonds_A": {"Ti–O": 1.951}, "mean_B_O_B_angles_degrees": {"in the plane": 168.9, "across the plane": 180.0}, "electronic_permittivity_r2scan": 5.64, "share_of_exact_exchange": 0.177, "orbitals_of_the_edges_r2scan": {"valence": {"O 2p": 0.989, "Ti 3d": 0.011}, "conduction": {"O 2p": 0.012, "Ti 3d": 0.988}}, "gap_eV": {"r²SCAN": 2.394, "HSE06": 3.476, "dielectric-dependent hybrid": 3.549, "that hybrid with spin–orbit coupling": 3.533}, "structure_before_relaxing_A": {"symbols": ["O", "O", "O", "O", "O", "O", "O", "O", "O", "O", "O", "O", "Ti", "Ti", "Ti", "Ti", "Sr", "Sr", "Sr", "Sr"], "cell": [[5.463, 0.0, 0.0], [0.0, 5.463, 0.0], [0.0, 0.0, 7.864221]], "positions": [[1.229175, 1.502325, -0.196608], [3.960675, 1.229175, 0.196608], [1.502325, 4.233825, -0.196608], [4.233825, 3.960675, 0.196608], [0.273146, 0.0, 1.966055], [2.458354, 2.7315, 1.966055], [1.502325, 1.229175, 4.128719], [4.233825, 1.502325, 3.735502], [1.229175, 3.960675, 4.128719], [3.960675, 4.233825, 3.735502], [-0.273146, 0.0, 5.898166], [3.004646, 2.7315, 5.898166], [0.0, 0.0, 0.0], [2.7315, 2.7315, 0.0], [0.0, 0.0, 3.932111], [2.7315, 2.7315, 3.932111], [2.7315, 0.0, 1.966055], [0.0, 2.7315, 1.966055], [2.7315, 0.0, 5.898166], [0.0, 2.7315, 5.898166]]}, "structure_after_relaxing_A": {"symbols": ["O", "O", "O", "O", "O", "O", "O", "O", "O", "O", "O", "O", "Ti", "Ti", "Ti", "Ti", "Sr", "Sr", "Sr", "Sr"], "cell": [[5.463, 0.0, 0.0], [0.0, 5.463, 0.0], [0.0, -1.7e-05, 7.884964]], "positions": [[1.232698, 1.498786, 7.884977], [3.964198, 1.232697, -1.3e-05], [1.498802, 4.230286, 7.884977], [4.230302, 3.964197, -1.3e-05], [-0.00034, -4e-06, 1.971241], [2.73184, 2.731496, 1.971241], [1.498802, 1.232688, 3.942469], [4.230302, 1.498795, 3.942495], [1.232698, 3.964188, 3.942469], [3.964198, 4.230295, 3.942495], [5.46334, -1.3e-05, 5.913723], [2.73116, 2.731487, 5.913723], [0.0, 0.0, -0.0], [2.7315, 2.7315, -0.0], [-0.0, -9e-06, 3.942482], [2.7315, 2.731491, 3.942482], [2.731104, -4e-06, 1.971241], [0.000396, 2.731496, 1.971241], [2.731896, -1.3e-05, 5.913723], [-0.000396, 2.731487, 5.913723]]}}, {"material": "K₀.₅Na₀.₅NbO₃", "is_an_ordered_model_of_an_alloy": true, "strains_along_the_cell_vectors_in_the_plane_percent": [-1.96, -1.96], "principal_strains_in_the_plane_percent": [-1.96, -1.96], "strain_along_the_growth_percent": 1.98, "mean_bonds_A": {"Nb–O": 1.974}, "mean_B_O_B_angles_degrees": {"in the plane": 161.8, "across the plane": 180.0}, "electronic_permittivity_r2scan": 5.59, "share_of_exact_exchange": 0.179, "orbitals_of_the_edges_r2scan": {"valence": {"O 2p": 0.999}, "conduction": {"O 2p": 0.037, "Nb 4d": 0.963}}, "gap_eV": {"r²SCAN": 2.194, "HSE06": 3.081, "dielectric-dependent hybrid": 3.229, "that hybrid with spin–orbit coupling": 3.191}, "structure_before_relaxing_A": {"symbols": ["O", "O", "O", "O", "O", "O", "O", "O", "O", "O", "O", "O", "Nb", "Nb", "Nb", "Nb", "K", "Na", "K", "Na"], "cell": [[5.463, 0.0, 0.0], [0.0, 5.463, 0.0], [0.0, 0.0, 7.973962]], "positions": [[1.229175, 1.502325, -0.199349], [3.960675, 1.229175, 0.199349], [1.502325, 4.233825, -0.199349], [4.233825, 3.960675, 0.199349], [0.27315, 0.0, 1.993491], [2.45835, 2.7315, 1.993491], [1.502325, 1.229175, 4.18633], [4.233825, 1.502325, 3.787632], [1.229175, 3.960675, 4.18633], [3.960675, 4.233825, 3.787632], [-0.27315, 0.0, 5.980472], [3.00465, 2.7315, 5.980472], [0.0, 0.0, 0.0], [2.7315, 2.7315, 0.0], [0.0, 0.0, 3.986981], [2.7315, 2.7315, 3.986981], [2.7315, 0.0, 1.993491], [0.0, 2.7315, 1.993491], [2.7315, 0.0, 5.980472], [0.0, 2.7315, 5.980472]]}, "structure_after_relaxing_A": {"symbols": ["O", "O", "O", "O", "O", "O", "O", "O", "O", "O", "O", "O", "Nb", "Nb", "Nb", "Nb", "K", "Na", "K", "Na"], "cell": [[5.463, 0.0, 0.0], [0.0, 5.463, 0.0], [0.0, 0.000356, 8.035832]], "positions": [[1.130834, 1.601019, 8.035334], [3.895136, 1.163624, 0.000447], [1.567864, 4.299732, 8.035385], [4.332166, 3.862337, 0.000498], [0.000522, 8.9e-05, 2.008958], [2.730887, 2.731589, 2.008958], [1.567864, 1.163801, 4.018363], [4.332166, 1.600841, 4.017418], [1.130834, 3.862515, 4.018415], [3.895136, 4.299554, 4.017469], [5.462478, 0.000267, 6.026874], [2.732113, 2.731767, 6.026874], [-0.0, 0.0, -0.0], [2.7315, 2.7315, -0.0], [-0.0, 0.000178, 4.017916], [2.7315, 2.731678, 4.017916], [2.731384, 8.9e-05, 2.008958], [0.00061, 2.731589, 2.008958], [2.731616, 0.000267, 6.026874], [-0.00061, 2.731767, 6.026874]]}}], "superlattice": {"thicknesses_A": {"K₀.₅Na₀.₅NbO₃": 22.1, "SrTiO₃": 25.6}, "atoms_held": [1, 3, 6, 8, 11, 14, 17, 20, 23, 26, 29, 31, 34, 36, 39, 42, 45, 48, 51, 53, 56, 59, 63, 66, 70, 73, 76, 79, 82, 85, 89, 92, 95, 98, 102, 105, 108, 111, 115, 118], "structure_before_relaxing_A": {"symbols": ["O", "O", "O", "O", "O", "O", "O", "O", "O", "O", "O", "O", "O", "O", "O", "O", "O", "O", "O", "O", "O", "O", "O", "O", "O", "O", "O", "O", "O", "O", "O", "O", "O", "Nb", "Nb", "Nb", "Nb", "Nb", "Nb", "Nb", "Nb", "Nb", "Nb", "Nb", "K", "K", "K", "Na", "Na", "Na", "K", "K", "Na", "Na", "Na", "O", "O", "O", "O", "O", "O", "O", "O", "O", "O", "O", "O", "O", "O", "O", "O", "O", "O", "O", "O", "O", "O", "O", "O", "O", "O", "O", "O", "O", "O", "O", "O", "O", "O", "O", "O", "O", "O", "O", "Ti", "Ti", "Ti", "Ti", "Ti", "Ti", "Ti", "Ti", "Ti", "Ti", "Ti", "Ti", "Ti", "Sr", "Sr", "Sr", "Sr", "Sr", "Sr", "Sr", "Sr", "Sr", "Sr", "Sr", "Sr", "Sr"], "cell": [[5.463, 0.0, 0.0], [0.0, 5.463, 0.0], [0.0, 0.000924, 47.724671]], "positions": [[1.130834, 1.601587, 47.724173], [1.130834, 1.601019, 8.035334], [1.130834, 1.601375, 16.071166], [3.895136, 1.16398, 8.036279], [3.895136, 1.164336, 16.072111], [1.567864, 4.3003, 47.724224], [1.567864, 4.299732, 8.035385], [1.567864, 4.300088, 16.071217], [4.332166, 3.862693, 8.03633], [4.332166, 3.863049, 16.072162], [0.000522, 8.9e-05, 2.008958], [0.000522, 0.000445, 10.04479], [0.000522, 0.000801, 18.080622], [2.730887, 2.731589, 2.008958], [2.730887, 2.731945, 10.04479], [2.730887, 2.732301, 18.080622], [1.567864, 1.163801, 4.018363], [1.567864, 1.164157, 12.054195], [1.567864, 1.164513, 20.090027], [4.332166, 1.600841, 4.017418], [4.332166, 1.601197, 12.05325], [4.332166, 1.601553, 20.089082], [1.130834, 3.862515, 4.018415], [1.130834, 3.862871, 12.054247], [1.130834, 3.863227, 20.090079], [3.895136, 4.299554, 4.017469], [3.895136, 4.29991, 12.053301], [3.895136, 4.300266, 20.089133], [5.462478, 0.000267, 6.026874], [5.462478, 0.000623, 14.062706], [2.732113, 2.731767, 6.026874], [2.732113, 2.732123, 14.062706], [2.732113, 2.732479, 22.098538], [0.0, 0.0, -0.0], [0.0, 0.000356, 8.035832], [0.0, 0.000712, 16.071664], [2.7315, 2.731856, 8.035832], [2.7315, 2.732212, 16.071664], [0.0, 0.000178, 4.017916], [0.0, 0.000534, 12.053748], [0.0, 0.00089, 20.08958], [2.7315, 2.731678, 4.017916], [2.7315, 2.732034, 12.053748], [2.7315, 2.73239, 20.08958], [2.731384, 8.9e-05, 2.008958], [2.731384, 0.000445, 10.04479], [2.731384, 0.000801, 18.080622], [0.00061, 2.731589, 2.008958], [0.00061, 2.731945, 10.04479], [0.00061, 2.732301, 18.080622], [2.731616, 0.000267, 6.026874], [2.731616, 0.000623, 14.062706], [5.46239, 2.731767, 6.026874], [5.46239, 2.732123, 14.062706], [5.46239, 2.732479, 22.098538], [1.232698, 1.499778, 24.069792], [1.232698, 1.499761, 31.954756], [1.232698, 1.499744, 39.83972], [3.964198, 1.233672, 24.069766], [3.964198, 1.233655, 31.95473], [3.964198, 1.233638, 39.839694], [3.964198, 1.233621, 47.724658], [1.498802, 4.231278, 24.069792], [1.498802, 4.231261, 31.954756], [1.498802, 4.231244, 39.83972], [4.230302, 3.965172, 24.069766], [4.230302, 3.965155, 31.95473], [4.230302, 3.965138, 39.839694], [4.230302, 3.965121, 47.724658], [5.46266, 0.000971, 26.04102], [5.46266, 0.000954, 33.925984], [5.46266, 0.000937, 41.810948], [2.73184, 2.732471, 26.04102], [2.73184, 2.732454, 33.925984], [2.73184, 2.732437, 41.810948], [1.498802, 1.233663, 28.012248], [1.498802, 1.233646, 35.897212], [1.498802, 1.233629, 43.782176], [4.230302, 1.49977, 28.012274], [4.230302, 1.499753, 35.897238], [4.230302, 1.499736, 43.782202], [1.232698, 3.965163, 28.012248], [1.232698, 3.965146, 35.897212], [1.232698, 3.965129, 43.782176], [3.964198, 4.23127, 28.012274], [3.964198, 4.231253, 35.897238], [3.964198, 4.231236, 43.782202], [0.00034, 0.000979, 22.098538], [0.00034, 0.000962, 29.983502], [0.00034, 0.000945, 37.868466], [0.00034, 0.000928, 45.75343], [2.73116, 2.732462, 29.983502], [2.73116, 2.732445, 37.868466], [2.73116, 2.732428, 45.75343], [0.0, 0.000975, 24.069779], [0.0, 0.000958, 31.954743], [0.0, 0.000941, 39.839707], [2.7315, 2.732475, 24.069779], [2.7315, 2.732458, 31.954743], [2.7315, 2.732441, 39.839707], [2.7315, 2.7315, 0.0], [0.0, 0.000966, 28.012261], [0.0, 0.000949, 35.897225], [0.0, 0.000932, 43.782189], [2.7315, 2.732466, 28.012261], [2.7315, 2.732449, 35.897225], [2.7315, 2.732432, 43.782189], [2.731104, 0.000971, 26.04102], [2.731104, 0.000954, 33.925984], [2.731104, 0.000937, 41.810948], [0.000396, 2.732471, 26.04102], [0.000396, 2.732454, 33.925984], [0.000396, 2.732437, 41.810948], [2.731896, 0.000979, 22.098538], [2.731896, 0.000962, 29.983502], [2.731896, 0.000945, 37.868466], [2.731896, 0.000928, 45.75343], [5.462604, 2.732462, 29.983502], [5.462604, 2.732445, 37.868466], [5.462604, 2.732428, 45.75343]]}, "structure_after_relaxing_A": {"symbols": ["O", "O", "O", "O", "O", "O", "O", "O", "O", "O", "O", "O", "O", "O", "O", "O", "O", "O", "O", "O", "O", "O", "O", "O", "O", "O", "O", "O", "O", "O", "O", "O", "O", "Nb", "Nb", "Nb", "Nb", "Nb", "Nb", "Nb", "Nb", "Nb", "Nb", "Nb", "K", "K", "K", "Na", "Na", "Na", "K", "K", "Na", "Na", "Na", "O", "O", "O", "O", "O", "O", "O", "O", "O", "O", "O", "O", "O", "O", "O", "O", "O", "O", "O", "O", "O", "O", "O", "O", "O", "O", "O", "O", "O", "O", "O", "O", "O", "O", "O", "O", "O", "O", "O", "Ti", "Ti", "Ti", "Ti", "Ti", "Ti", "Ti", "Ti", "Ti", "Ti", "Ti", "Ti", "Ti", "Sr", "Sr", "Sr", "Sr", "Sr", "Sr", "Sr", "Sr", "Sr", "Sr", "Sr", "Sr", "Sr"], "cell": [[5.463, 0.0, 0.0], [0.0, 5.463, 0.0], [0.0, 0.000924, 47.724671]], "positions": [[1.218908, 1.533952, 47.705744], [1.130834, 1.601019, 8.035334], [1.096586, 1.625228, 16.071842], [3.895136, 1.16398, 8.036279], [3.866064, 1.154374, 16.069463], [1.518957, 4.231314, 47.642025], [1.567864, 4.299732, 8.035385], [1.535163, 4.290596, 16.067425], [4.332166, 3.862693, 8.03633], [4.29706, 3.884786, 16.080902], [-0.002648, -0.003581, 2.017454], [0.000522, 0.000445, 10.04479], [0.006861, -0.004827, 18.083885], [2.709918, 2.735364, 2.012476], [2.730887, 2.731945, 10.04479], [2.718516, 2.726192, 18.083275], [1.540263, 1.159655, 4.011485], [1.567864, 1.164157, 12.054195], [1.675289, 1.070746, 20.163663], [4.308279, 1.587375, 4.016932], [4.332166, 1.601197, 12.05325], [4.397181, 1.655388, 20.054142], [1.083582, 3.830717, 4.023486], [1.130834, 3.862871, 12.054247], [1.11091, 3.829442, 20.079701], [3.852811, 4.326066, 4.008753], [3.895136, 4.29991, 12.053301], [3.845353, 4.36615, 20.159495], [5.457918, -0.001392, 6.02836], [5.462478, 0.000623, 14.062706], [2.717254, 2.734641, 6.027597], [2.732113, 2.732123, 14.062706], [2.749268, 2.724755, 22.063818], [5.8e-05, -0.005511, 0.071121], [0.0, 0.000356, 8.035832], [0.046461, 0.026081, 16.075945], [2.7315, 2.731856, 8.035832], [2.778698, 2.728493, 16.076741], [0.057867, -0.029277, 4.055134], [0.0, 0.000534, 12.053748], [-0.031584, 0.051866, 20.104701], [2.794854, 2.738949, 3.989755], [2.7315, 2.732034, 12.053748], [2.68445, 2.750085, 20.10614], [2.740547, 0.006771, 1.959203], [2.731384, 0.000445, 10.04479], [2.737564, -0.005701, 18.073545], [0.057054, 2.702674, 2.003416], [0.00061, 2.731945, 10.04479], [0.00936, 2.788831, 18.05715], [2.741612, 0.007092, 6.030275], [2.731616, 0.000623, 14.062706], [5.506169, 2.710034, 6.034872], [5.46239, 2.732123, 14.062706], [5.43206, 2.75385, 22.254643], [1.289415, 1.445185, 24.071178], [1.232698, 1.499761, 31.954756], [1.231344, 1.497373, 39.836611], [4.00037, 1.274111, 24.095984], [3.964198, 1.233655, 31.95473], [3.966095, 1.232862, 39.836043], [3.944685, 1.235289, 47.645606], [1.45732, 4.19404, 24.08195], [1.498802, 4.231261, 31.954756], [1.496031, 4.232093, 39.836068], [4.168998, 4.028382, 24.070136], [4.230302, 3.965155, 31.95473], [4.23043, 3.967602, 39.836561], [4.242669, 3.9284, 47.707488], [5.466237, -4.7e-05, 26.038164], [5.46266, 0.000954, 33.925984], [5.462375, 0.000652, 41.806569], [2.728304, 2.737561, 26.038362], [2.73184, 2.732454, 33.925984], [2.730219, 2.73193, 41.800424], [1.500425, 1.233019, 28.012614], [1.498802, 1.233646, 35.897212], [1.48579, 1.241588, 43.77279], [4.231537, 1.50186, 28.003548], [4.230302, 1.499753, 35.897238], [4.220211, 1.487391, 43.770652], [1.231022, 3.964366, 28.008521], [1.232698, 3.965146, 35.897212], [1.240169, 3.976433, 43.771316], [3.962874, 4.233574, 28.012352], [3.964198, 4.231253, 35.897238], [3.974342, 4.222177, 43.771302], [-0.000673, 0.014518, 22.063983], [-0.000739, 0.002234, 29.980743], [0.00034, 0.000945, 37.868466], [-0.003258, 6.3e-05, 45.745006], [2.732247, 2.732285, 29.980683], [2.73116, 2.732445, 37.868466], [2.730565, 2.732013, 45.739068], [-0.002124, 0.003411, 24.084428], [0.0, 0.000958, 31.954743], [-0.000379, 0.000712, 39.825927], [2.729364, 2.732006, 24.085069], [2.7315, 2.732458, 31.954743], [2.730843, 2.732224, 39.852698], [2.731796, 2.728429, 0.071149], [-0.000319, 0.001477, 28.01411], [0.0, 0.000949, 35.897225], [-0.001446, 0.000103, 43.748784], [2.73069, 2.733109, 28.014173], [2.7315, 2.732449, 35.897225], [2.730213, 2.731988, 43.809116], [2.730878, 0.000909, 26.043089], [2.731104, 0.000954, 33.925984], [2.730546, 0.000782, 41.802224], [-0.00087, 2.734053, 26.006983], [0.000396, 2.732454, 33.925984], [-0.001031, 2.732009, 41.804591], [2.723153, 0.002206, 22.245377], [2.731177, 0.001161, 29.983814], [2.731896, 0.000945, 37.868466], [2.730124, 0.000705, 45.706683], [5.462518, 2.732576, 29.979119], [5.462604, 2.732445, 37.868466], [5.461784, 2.730098, 45.729379]]}}, "run_times": ["r²SCAN relaxation of a strained layer in the DFT code, 4 runs (20 atoms): 34 to 60 s each on 16 vCPUs (AMD EPYC, Intel Xeon).", "r²SCAN bands and permittivity of a strained layer in the DFT code, 2 runs (20 atoms): 63 to 83 s each on 16 vCPUs (AMD EPYC, Intel Xeon).", "r²SCAN, HSE06, dielectric-dependent hybrid and spin–orbit levels of a strained layer in the DFT code, 2 runs (20 atoms): 101 to 347 s each on 16 vCPUs (AMD EPYC, Intel Xeon).", "r²SCAN relaxation of the superlattice (120 atoms): 247 s on 16 vCPUs (Intel Xeon)."]}